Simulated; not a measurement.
{"formula": "MnNiSi2", "space_group": "P2_1", "property": "relaxed structure and formation energy", "method": {"name": "r²SCAN", "program": "dft", "known_error": "On magnetic metals in our tests, it missed measured formation enthalpies by 0.08 eV per atom and volumes by 2% on average. Its competing phases and elements may have used any of our builds. Put on one zero, their energies agreed within 0.13 meV per atom in nine of ten, but about one magnetic run in fifty ended in another state."}, "notes": ["A learned potential took the relaxation's first steps, and DFT finished it. No distortion of lower symmetry was looked for, except any that an order of spins or orbitals brings, so the crystal may be unstable against one.", "The hull is built from a list of measured and predicted phases of these elements, in the same method. Most of those were relaxed by a learned potential and then loosely by DFT, which in a few left the potential's cell as it was.", "In our tests the cohesive energies of 22 transition metals missed by 0.4 eV per atom on average, and a compound carries its elements' errors in proportion.", "The states at the Fermi level are averaged over about 0.1 eV.", "A label such as Si1 counts that element's sites, in the structure's order.", "The formation energy is relative to antiferromagnetic δ-Mn (lower in r²SCAN than its usual form), ferromagnetic fcc Ni and diamond Si.", "Our list of phases has no other structure of this formula, so none was compared.", "The relaxed crystal is itself among the listed phases, one from the Materials Project.", "A non-collinear magnetic order, of which none was calculated, may be lower.", "r²SCAN can give a metal moments that are too large, or that the real one lacks, and can choose the wrong order."], "structure": {"cell": {"a": 4.489, "b": 4.448, "c": 4.513, "beta": 90.17}, "sites": [["Mn", "2a", 0.1355, 0, 0.396], ["Ni", "2a", 0.3609, 0.2842, 0.9003], ["Si", "2a", 0.1543, 0.8025, 0.9073], ["Si", "2a", 0.3547, 0.4866, 0.4106]], "relaxed_in": "r²SCAN", "before_relaxation": {"source": "a calculated one from the Materials Project", "space_group": "P2_1", "cell": {"a": 4.509, "b": 4.503, "c": 4.52, "beta": 90.88}, "sites": [["Mn", "2a", 0.1377, 0, 0.3906], ["Ni", "2a", 0.3583, 0.2828, 0.8945], ["Si", "2a", 0.154, 0.8043, 0.9053], ["Si", "2a", 0.3482, 0.4872, 0.4135]]}}, "values": {"formation_energy_eV_per_atom": -0.386, "energy_above_hull_meV_per_atom": 29, "cohesive_energy_eV_per_atom": 4.69, "band_gap_eV": 0.0, "states_at_fermi_level_per_eV_per_atom": 0.18, "unenhanced_sommerfeld_coefficient_mJ_per_K2_per_mol_of_atoms": 0.42, "density_g_per_cm3": 6.26, "volume_Å3_per_atom": 11.26, "magnetic_order": "antiferromagnetic", "kind_of_order_is_decided_in_this_method": true, "net_moment_μB_per_formula_unit": 0.0, "dimensions_of_bonding": 3, "is_polar": true, "nearest_neighbours_Å": {"Mn–Si": 2.32, "Ni–Si": 2.32}, "neighbours": {"Mn": "7 Si at 2.32 to 2.49 Å, 2 Mn at 2.70 Å and 4 Ni at 2.76 to 2.80 Å", "Ni": "7 Si at 2.32 to 2.49 Å, 2 Ni at 2.70 Å and 4 Mn at 2.76 to 2.80 Å", "Si1": "3 Mn (1 at 2.32, 1 at 2.38 and 1 at 2.47 Å), 4 Ni at 2.33 to 2.49 Å and 6 Si at 2.75 to 2.82 Å", "Si2": "3 Ni (1 at 2.32, 1 at 2.39 and 1 at 2.47 Å), 4 Mn at 2.37 to 2.49 Å and 6 Si at 2.70 to 2.82 Å"}, "lowest_mixture_of_other_formulas": [{"formula": "MnNi4Si10", "space_group": "I4/m", "share_of_atoms": 0.417, "formation_energy_eV_per_atom": -0.335, "structure_is_from": "our own calculations"}, {"formula": "MnNiSi", "space_group": "Pnma", "share_of_atoms": 0.417, "formation_energy_eV_per_atom": -0.529, "structure_is_from": "the Materials Project"}, {"formula": "MnSi", "space_group": "P2_13", "share_of_atoms": 0.167, "formation_energy_eV_per_atom": -0.332, "structure_is_from": "the Materials Project"}], "energy_above_that_mixture_meV_per_atom": 29}, "notes_on_the_results": {"notes": ["It has no gap, as the valence and conduction bands overlap, by at least 0.25 eV."]}, "run_times": {"relaxation_and_ground_state": ["r²SCAN single point, 2 runs (8 atoms): 11 s (96 k-points, spin-polarised) and 18 s (490 k-points, light settings) on 4 vCPUs (Intel Xeon 6975P-C).", "r²SCAN single point, 25 runs (spin-polarised): from 10 s (8 atoms, 490 k-points, light settings) to 50 s (16 atoms, 288 k-points, light settings) on 16 vCPUs, summing to 9.1 min.", "r²SCAN single point, 4 runs (spin-polarised): from 3 s (16 atoms, 252 k-points, light settings) to 4 s (32 atoms, 140 k-points, light settings) on one H100 GPU, summing to 15 s.", "r²SCAN relaxation, 4 runs (spin-polarised): from 22 s (16 atoms, 180 k-points, 7 steps) to 56 s (16 atoms, 216 k-points, 6 steps) on 16 vCPUs, summing to 2.3 min.", "r²SCAN relaxation (16 atoms, 216 k-points, spin-polarised, 6 steps): 54 s on 4 vCPUs (AMD EPYC).", "r²SCAN relaxation (16 atoms, 180 k-points, spin-polarised, 7 steps): 5 s on one H100 GPU.", "r²SCAN single point (8 atoms, 432 k-points, spin-polarised, light settings): 32 s on 16 vCPUs (Intel Xeon 6975P-C).", "r²SCAN single point with band energies (16 atoms, 486 k-points, bands at 326 k-points, spin-polarised): 5 s on one H100 GPU.", "r²SCAN single point with band energies (16 atoms, 486 k-points, bands at 20 k-points, spin-polarised): 42 s on 16 vCPUs (Intel Xeon).", "Together these used 3.5 vCPU-hours and 25 s of an H100."]}}